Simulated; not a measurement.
{"material": "amorphous Mg₀.₅Si₀.₅O₁.₂₉N₀.₁₄ on 4H-SiC", "family": "amorphous insulators on GaN and silicon carbide", "design": {"channel": "4H-SiC", "host": "Si", "guest": "Mg", "share": 0.5, "nitrogen": 0.1}, "what": "one periodic stack of amorphous Mg₀.₅Si₀.₅O₁.₂₉N₀.₁₄ and 4H-SiC(0001), with two interfaces", "formula": "Mg24C120H24N8O72Si144", "method": "Quenched from the melt with the learned potential PET-MAD, and partly relaxed in r²SCAN with the channel's inner planes held. The barriers use this stack's line-up, HSE06 edges for the channel, and dielectric-dependent PBE0 edges for the vibrating glass. The channel is two mirrored halves, whose backs are capped with hydrogen and face each other across a gap.", "check_against_measurements": {"summary": "Barriers for holes were compared with 18 photoemission values from three groups, mostly of simple oxides on GaN. A change of insulator within one group's values was 0.63 eV off, against 1.03 eV for predicting no change, but among the metal oxides alone it was hardly better than predicting no change. Barriers for electrons failed the same check (1.6 eV off, no better than no change), and oxynitrides, the interface's own dipole and the other properties are unchecked.", "properties": {"barrier for holes": {"bar": "missed, with an error in a change of 0.63 eV, where 0.5 was allowed and predicting no change gives 1.03", "least_change_taken_as_resolved": "0.65 eV"}}, "failed": {"barrier for electrons": "an error in a change of 1.63 eV, against a bar of 0.50 and 1.60 for predicting no change"}}, "known_limit": "Against 12 measured cases on GaN and SiC, ten of this method's conduction edges were within about 0.8 eV, as often high as low. MgO's was about 3 eV too low, and that of an oxide of Al and Ti 1.5 eV too high. So a change in the barrier for electrons between insulators was no better than predicting none.", "caveats": ["By our own rule, a cell is partly crystallised if its cations' strongest Bragg peak is over half a perfect crystal's. Glassy ones have 0.15 to 0.4 of it, and some lie between.", "The hybrid's gaps of these glasses can miss those of real films by about 2 eV either way. Silica's is 9.9 eV against a measured 8.9 (Afanas'ev and Stesmans, 2000), and MgO's barriers on GaN are 2.3 eV for holes and 0.1 for electrons, against a measured 1.2 and 2.8 (Supardan and colleagues, 2019)."], "why_null": "On GaN, this method put the conduction edge about 3 eV too low for MgO, and 1.5 eV too high for an oxide of Al and Ti, so it gives no barrier for electrons for insulators like those.", "against_photoemission": "This very pair wasn't compared. In the check's SiO₂ on 4H-SiC, the insulator's conduction edge over the channel's valence edge is 0.13 eV above one group's measured value, and the barrier for holes is 0.88 eV above one group's measured value. Nitrogen moves the valence edge, and this design may miss by another amount.", "quench_ps": 13.8, "partly_crystallised": false, "strongest_bragg_peak_of_the_cations": 0.295, "barriers_ev": {"electrons": null, "holes": 2.145}, "r2scan_gap_at_one_k_point_ev": 2.719, "largest_force_left_ev_angstrom": 0.105, "structure_from_learned_potential": {"lattice_angstrom": [[9.228, 5.328, 0.0], [-9.228, 5.328, 0.0], [0.0, 0.0, 45.633]], "sites_fractional": [["Si", 0.0, 0.5024, 0.6002], ["Si", 0.1704, 0.8361, 0.5956], ["Si", 0.0059, 0.0057, 0.597], ["Si", 0.1676, 0.3404, 0.6003], ["Si", 0.3353, 0.6726, 0.6015], ["Si", 0.3329, 0.174, 0.6007], ["Si", 0.4997, 0.5102, 0.6014], ["Si", 0.6704, 0.8444, 0.6025], ["Si", 0.4951, 0.0048, 0.603], ["Si", 0.6694, 0.3388, 0.6008], ["Si", 0.8382, 0.6766, 0.6026], ["Si", 0.8341, 0.1719, 0.5998], ["C", 0.167, 0.6657, 0.5862], ["C", 0.3358, 0.008, 0.5861], ["C", 0.1696, 0.1752, 0.5858], ["C", 0.3343, 0.5062, 0.5865], ["C", 0.5013, 0.8403, 0.5881], ["C", 0.5031, 0.3414, 0.5884], ["C", 0.6702, 0.675, 0.5887], ["C", 0.8364, 0.0066, 0.5871], ["C", 0.665, 0.1692, 0.5876], ["C", 0.835, 0.5068, 0.5879], ["C", 0.0006, 0.8353, 0.5847], ["C", 0.9993, 0.3371, 0.5863], ["Si", 0.1665, 0.6653, 0.5449], ["Si", 0.3347, 0.0021, 0.545], ["Si", 0.1676, 0.1684, 0.5449], ["Si", 0.3338, 0.5013, 0.5454], ["Si", 0.5002, 0.8346, 0.5462], ["Si", 0.5007, 0.335, 0.5459], ["Si", 0.6673, 0.6682, 0.5462], ["Si", 0.8332, 0.001, 0.5452], ["Si", 0.6658, 0.1665, 0.5457], ["Si", 0.8336, 0.5016, 0.5457], ["Si", 0.9991, 0.8328, 0.5443], ["Si", 0.9998, 0.3339, 0.545], ["C", 0.1667, 0.5, 0.5317], ["C", 0.3333, 0.8333, 0.5317], ["C", 0.1667, 1.0, 0.5317], ["C", 0.3333, 0.3333, 0.5317], ["C", 0.5, 0.6667, 0.5317], ["C", 0.5, 0.1667, 0.5317], ["C", 0.6667, 0.5, 0.5317], ["C", 0.8333, 0.8333, 0.5317], ["C", 0.6667, 1.0, 0.5317], ["C", 0.8333, 0.3333, 0.5317], ["C", 0.0, 0.6667, 0.5317], ["C", 0.0, 0.1667, 0.5317], ["Si", 0.1667, 0.5, 0.4902], ["Si", 0.3333, 0.8333, 0.4902], ["Si", 0.1667, 1.0, 0.4902], ["Si", 0.3333, 0.3333, 0.4902], ["Si", 0.5, 0.6667, 0.4902], ["Si", 0.5, 0.1667, 0.4902], ["Si", 0.6667, 0.5, 0.4902], ["Si", 0.8333, 0.8333, 0.4902], ["Si", 0.6667, 1.0, 0.4902], ["Si", 0.8333, 0.3333, 0.4902], ["Si", 0.0, 0.6667, 0.4902], ["Si", 0.0, 0.1667, 0.4902], ["C", 0.1667, 0.6667, 0.4764], ["C", 0.3333, 0.0, 0.4764], ["C", 0.1667, 0.1667, 0.4764], ["C", 0.3333, 0.5, 0.4764], ["C", 0.5, 0.8333, 0.4764], ["C", 0.5, 0.3333, 0.4764], ["C", 0.6667, 0.6667, 0.4764], ["C", 0.8333, 0.0, 0.4764], ["C", 0.6667, 0.1667, 0.4764], ["C", 0.8333, 0.5, 0.4764], ["C", 0.0, 0.8333, 0.4764], ["C", 0.0, 0.3333, 0.4764], ["Si", 0.1667, 0.6667, 0.435], ["Si", 0.3333, 0.0, 0.435], ["Si", 0.1667, 0.1667, 0.435], ["Si", 0.3333, 0.5, 0.435], ["Si", 0.5, 0.8333, 0.435], ["Si", 0.5, 0.3333, 0.435], ["Si", 0.6667, 0.6667, 0.435], ["Si", 0.8333, 0.0, 0.435], ["Si", 0.6667, 0.1667, 0.435], ["Si", 0.8333, 0.5, 0.435], ["Si", 0.0, 0.8333, 0.435], ["Si", 0.0, 0.3333, 0.435], ["C", 1.0, 0.5, 0.4213], ["C", 0.1667, 0.8333, 0.4213], ["C", 0.0, 0.0, 0.4213], ["C", 0.1667, 0.3333, 0.4213], ["C", 0.3333, 0.6667, 0.4213], ["C", 0.3333, 0.1667, 0.4213], ["C", 0.5, 0.5, 0.4213], ["C", 0.6667, 0.8333, 0.4213], ["C", 0.5, 1.0, 0.4213], ["C", 0.6667, 0.3333, 0.4213], ["C", 0.8333, 0.6667, 0.4213], ["C", 0.8333, 0.1667, 0.4213], ["Si", 1.0, 0.5, 0.3798], ["Si", 0.1667, 0.8333, 0.3798], ["Si", 0.0, 0.0, 0.3798], ["Si", 0.1667, 0.3333, 0.3798], ["Si", 0.3333, 0.6667, 0.3798], ["Si", 0.3333, 0.1667, 0.3798], ["Si", 0.5, 0.5, 0.3798], ["Si", 0.6667, 0.8333, 0.3798], ["Si", 0.5, 1.0, 0.3798], ["Si", 0.6667, 0.3333, 0.3798], ["Si", 0.8333, 0.6667, 0.3798], ["Si", 0.8333, 0.1667, 0.3798], ["C", 0.1667, 0.6667, 0.366], ["C", 0.3333, 0.0, 0.366], ["C", 0.1667, 0.1667, 0.366], ["C", 0.3333, 0.5, 0.366], ["C", 0.5, 0.8333, 0.366], ["C", 0.5, 0.3333, 0.366], ["C", 0.6667, 0.6667, 0.366], ["C", 0.8333, 0.0, 0.366], ["C", 0.6667, 0.1667, 0.366], ["C", 0.8333, 0.5, 0.366], ["C", 0.0, 0.8333, 0.366], ["C", 0.0, 0.3333, 0.366], ["H", 0.1667, 0.6667, 0.3426], ["H", 0.3333, 0.0, 0.3426], ["H", 0.1667, 0.1667, 0.3426], ["H", 0.3333, 0.5, 0.3426], ["H", 0.5, 0.8333, 0.3426], ["H", 0.5, 0.3333, 0.3426], ["H", 0.6667, 0.6667, 0.3426], ["H", 0.8333, 0.0, 0.3426], ["H", 0.6667, 0.1667, 0.3426], ["H", 0.8333, 0.5, 0.3426], ["H", 0.0, 0.8333, 0.3426], ["H", 0.0, 0.3333, 0.3426], ["Si", 0.9992, 0.4995, 0.9996], ["Si", 0.1603, 0.8304, 0.002], ["Si", 0.9983, 0.997, 0.0009], ["Si", 0.165, 0.3303, 0.9993], ["Si", 0.3316, 0.6663, 0.9998], ["Si", 0.3298, 0.1632, 0.9985], ["Si", 0.4962, 0.497, 0.9987], ["Si", 0.6646, 0.8263, 0.9978], ["Si", 0.4998, 0.9934, 0.001], ["Si", 0.6615, 0.3264, 0.0011], ["Si", 0.8266, 0.6608, 0.0002], ["Si", 0.8289, 0.1623, 0.001], ["C", 0.164, 0.6652, 0.0138], ["C", 0.332, 0.9968, 0.0128], ["C", 0.1648, 0.1639, 0.0136], ["C", 0.3301, 0.4981, 0.0133], ["C", 0.4997, 0.8294, 0.0139], ["C", 0.4967, 0.3296, 0.013], ["C", 0.6624, 0.6616, 0.0138], ["C", 0.8308, 0.9968, 0.0128], ["C", 0.6633, 0.162, 0.0145], ["C", 0.8297, 0.4945, 0.0134], ["C", 0.9948, 0.8298, 0.0151], ["C", 0.9971, 0.3308, 0.013], ["Si", 0.1663, 0.6662, 0.0554], ["Si", 0.3332, 0.9997, 0.055], ["Si", 0.1666, 0.1665, 0.055], ["Si", 0.3331, 0.4999, 0.0548], ["Si", 0.5002, 0.8323, 0.0551], ["Si", 0.4993, 0.3331, 0.0548], ["Si", 0.6655, 0.6658, 0.0549], ["Si", 0.8327, 0.9991, 0.0549], ["Si", 0.6662, 0.1659, 0.0558], ["Si", 0.8326, 0.4992, 0.0551], ["Si", 0.9988, 0.8328, 0.0558], ["Si", 0.9998, 0.3331, 0.055], ["C", 0.1667, 0.5, 0.0689], ["C", 0.3333, 0.8333, 0.0689], ["C", 0.1667, 1.0, 0.0689], ["C", 0.3333, 0.3333, 0.0689], ["C", 0.5, 0.6667, 0.0689], ["C", 0.5, 0.1667, 0.0689], ["C", 0.6667, 0.5, 0.0689], ["C", 0.8333, 0.8333, 0.0689], ["C", 0.6667, 1.0, 0.0689], ["C", 0.8333, 0.3333, 0.0689], ["C", 0.0, 0.6667, 0.0689], ["C", 0.0, 0.1667, 0.0689], ["Si", 0.1667, 0.5, 0.1104], ["Si", 0.3333, 0.8333, 0.1104], ["Si", 0.1667, 1.0, 0.1104], ["Si", 0.3333, 0.3333, 0.1104], ["Si", 0.5, 0.6667, 0.1104], ["Si", 0.5, 0.1667, 0.1104], ["Si", 0.6667, 0.5, 0.1104], ["Si", 0.8333, 0.8333, 0.1104], ["Si", 0.6667, 1.0, 0.1104], ["Si", 0.8333, 0.3333, 0.1104], ["Si", 0.0, 0.6667, 0.1104], ["Si", 0.0, 0.1667, 0.1104], ["C", 0.1667, 0.6667, 0.1242], ["C", 0.3333, 0.0, 0.1242], ["C", 0.1667, 0.1667, 0.1242], ["C", 0.3333, 0.5, 0.1242], ["C", 0.5, 0.8333, 0.1242], ["C", 0.5, 0.3333, 0.1242], ["C", 0.6667, 0.6667, 0.1242], ["C", 0.8333, 0.0, 0.1242], ["C", 0.6667, 0.1667, 0.1242], ["C", 0.8333, 0.5, 0.1242], ["C", 0.0, 0.8333, 0.1242], ["C", 0.0, 0.3333, 0.1242], ["Si", 0.1667, 0.6667, 0.1655], ["Si", 0.3333, 0.0, 0.1655], ["Si", 0.1667, 0.1667, 0.1655], ["Si", 0.3333, 0.5, 0.1655], ["Si", 0.5, 0.8333, 0.1655], ["Si", 0.5, 0.3333, 0.1655], ["Si", 0.6667, 0.6667, 0.1655], ["Si", 0.8333, 0.0, 0.1655], ["Si", 0.6667, 0.1667, 0.1655], ["Si", 0.8333, 0.5, 0.1655], ["Si", 0.0, 0.8333, 0.1655], ["Si", 0.0, 0.3333, 0.1655], ["C", 1.0, 0.5, 0.1792], ["C", 0.1667, 0.8333, 0.1792], ["C", 0.0, 0.0, 0.1792], ["C", 0.1667, 0.3333, 0.1792], ["C", 0.3333, 0.6667, 0.1792], ["C", 0.3333, 0.1667, 0.1792], ["C", 0.5, 0.5, 0.1792], ["C", 0.6667, 0.8333, 0.1792], ["C", 0.5, 1.0, 0.1792], ["C", 0.6667, 0.3333, 0.1792], ["C", 0.8333, 0.6667, 0.1792], ["C", 0.8333, 0.1667, 0.1792], ["Si", 1.0, 0.5, 0.2207], ["Si", 0.1667, 0.8333, 0.2207], ["Si", 0.0, 0.0, 0.2207], ["Si", 0.1667, 0.3333, 0.2207], ["Si", 0.3333, 0.6667, 0.2207], ["Si", 0.3333, 0.1667, 0.2207], ["Si", 0.5, 0.5, 0.2207], ["Si", 0.6667, 0.8333, 0.2207], ["Si", 0.5, 1.0, 0.2207], ["Si", 0.6667, 0.3333, 0.2207], ["Si", 0.8333, 0.6667, 0.2207], ["Si", 0.8333, 0.1667, 0.2207], ["C", 0.1667, 0.6667, 0.2345], ["C", 0.3333, 0.0, 0.2345], ["C", 0.1667, 0.1667, 0.2345], ["C", 0.3333, 0.5, 0.2345], ["C", 0.5, 0.8333, 0.2345], ["C", 0.5, 0.3333, 0.2345], ["C", 0.6667, 0.6667, 0.2345], ["C", 0.8333, 0.0, 0.2345], ["C", 0.6667, 0.1667, 0.2345], ["C", 0.8333, 0.5, 0.2345], ["C", 0.0, 0.8333, 0.2345], ["C", 0.0, 0.3333, 0.2345], ["H", 0.1667, 0.6667, 0.258], ["H", 0.3333, 0.0, 0.258], ["H", 0.1667, 0.1667, 0.258], ["H", 0.3333, 0.5, 0.258], ["H", 0.5, 0.8333, 0.258], ["H", 0.5, 0.3333, 0.258], ["H", 0.6667, 0.6667, 0.258], ["H", 0.8333, 0.0, 0.258], ["H", 0.6667, 0.1667, 0.258], ["H", 0.8333, 0.5, 0.258], ["H", 0.0, 0.8333, 0.258], ["H", 0.0, 0.3333, 0.258], ["O", 0.6414, 0.5844, 0.6823], ["O", 0.0767, 0.6991, 0.7415], ["O", 0.324, 0.1625, 0.9632], ["O", 0.8327, 0.3235, 0.6854], ["O", 0.2061, 0.0305, 0.8641], ["O", 0.827, 0.323, 0.9231], ["Mg", 0.2125, 0.6128, 0.7981], ["Si", 0.4793, 0.9321, 0.9309], ["O", 0.659, 0.815, 0.963], ["Mg", 0.6683, 0.1117, 0.7824], ["Mg", 0.3251, 0.3358, 0.939], ["O", 0.4852, 0.7037, 0.687], ["Mg", 0.5888, 0.1236, 0.8744], ["O", 0.958, 0.4103, 0.7363], ["O", 0.8409, 0.8177, 0.7489], ["O", 0.8678, 0.8666, 0.6863], ["Si", 0.2006, 0.4746, 0.8954], ["O", 0.2949, 0.3056, 0.8538], ["O", 0.3929, 0.1536, 0.7519], ["O", 0.998, 0.9744, 0.9643], ["Mg", 0.3434, 0.577, 0.7178], ["O", 0.6659, 0.3107, 0.9639], ["O", 0.2529, 0.4222, 0.8056], ["Mg", 0.8045, 0.8236, 0.8461], ["O", 0.0407, 0.1331, 0.6798], ["O", 0.4641, 0.9432, 0.8566], ["N", 0.2207, 0.8698, 0.8177], ["O", 0.7137, 0.4196, 0.7267], ["O", 0.5337, 0.831, 0.9168], ["Si", 0.6937, 0.0205, 0.7264], ["O", 0.1361, 0.8286, 0.9652], ["Si", 0.1861, 0.3524, 0.8393], ["O", 0.8162, 0.1662, 0.9638], ["O", 0.3287, 0.1818, 0.6361], ["O", 0.9585, 0.0697, 0.7789], ["Mg", 0.8265, 0.0226, 0.6671], ["Si", 0.9801, 0.8201, 0.9532], ["Si", 0.4899, 0.5698, 0.6711], ["O", 0.9956, 0.7637, 0.8606], ["O", 0.0215, 0.9942, 0.6324], ["O", 0.6798, 0.871, 0.6378], ["Si", 0.8341, 0.1215, 0.8433], ["O", 0.7379, 0.0344, 0.8144], ["Mg", 0.3592, 0.0714, 0.6654], ["Mg", 0.5123, 0.857, 0.6603], ["O", 0.3186, 0.8906, 0.9233], ["O", 0.1995, 0.4856, 0.8583], ["O", 0.4891, 0.2273, 0.8624], ["Mg", 0.1882, 0.5137, 0.6607], ["O", 0.1701, 0.5963, 0.7006], ["Si", 0.8007, 0.3387, 0.7202], ["N", 0.1367, 0.9256, 0.6782], ["Mg", 0.1067, 0.7482, 0.6995], ["O", 0.2382, 0.5763, 0.7543], ["Mg", 0.5694, 0.276, 0.8232], ["Mg", 0.5975, 0.3466, 0.7612], ["O", 0.6123, 0.9311, 0.756], ["Mg", 0.9266, 0.4121, 0.8861], ["Si", 0.8425, 0.4793, 0.8015], ["Si", 0.9098, 0.7205, 0.892], ["O", 0.0035, 0.9394, 0.8239], ["O", 0.7041, 0.1777, 0.7355], ["Mg", 0.8609, 0.6495, 0.7406], ["O", 0.345, 0.5039, 0.9124], ["Mg", 0.8289, 0.4964, 0.9415], ["N", 0.8748, 0.7106, 0.6405], ["Si", 0.8334, 0.3336, 0.6507], ["O", 0.1668, 0.8333, 0.6312], ["Mg", 0.2509, 0.0272, 0.9301], ["Si", 0.105, 0.5666, 0.7356], ["Si", 0.3279, 0.3429, 0.7863], ["Si", 0.3307, 0.1963, 0.8724], ["Mg", 0.4823, 0.6553, 0.9419], ["O", 0.4843, 0.4917, 0.9632], ["N", 0.5006, 0.4037, 0.7956], ["O", 0.4104, 0.7818, 0.8072], ["N", 0.8388, 0.666, 0.9628], ["Si", 0.6652, 0.5578, 0.8046], ["O", 0.4912, 0.5259, 0.6369], ["O", 0.5964, 0.0982, 0.9175], ["O", 0.7252, 0.3079, 0.7924], ["O", 0.4777, 0.0044, 0.6391], ["Si", 0.0464, 0.0952, 0.8085], ["O", 0.4833, 0.0665, 0.8043], ["Mg", 0.2989, 0.0257, 0.785], ["O", 0.9006, 0.646, 0.6966], ["O", 0.1656, 0.3495, 0.6355], ["Si", 0.8103, 0.6926, 0.6762], ["O", 0.0622, 0.3138, 0.9011], ["O", 0.8013, 0.9907, 0.8663], ["O", 0.7931, 0.236, 0.8584], ["O", 0.1593, 0.3229, 0.9637], ["O", 0.6488, 0.9913, 0.6924], ["O", 0.3327, 0.6813, 0.9641], ["O", 0.3314, 0.4473, 0.6843], ["O", 0.8613, 0.0572, 0.7273], ["Si", 0.2851, 0.183, 0.7312], ["Si", 0.3978, 0.9108, 0.8246], ["Mg", 0.7229, 0.8859, 0.9025], ["O", 0.866, 0.5597, 0.9005], ["Si", 0.1203, 0.8974, 0.8415], ["N", 0.7869, 0.5711, 0.7796], ["O", 0.0071, 0.5062, 0.9634], ["O", 0.7355, 0.489, 0.8302], ["O", 0.3366, 0.2003, 0.6975], ["O", 0.2204, 0.1669, 0.7981], ["Mg", 0.6084, 0.8334, 0.7946], ["Mg", 0.1827, 0.6882, 0.9401], ["Mg", 0.0072, 0.3304, 0.9415], ["O", 0.6956, 0.34, 0.6371], ["O", 0.5262, 0.0067, 0.9646], ["O", 0.1319, 0.5744, 0.905], ["O", 0.2985, 0.3304, 0.7501], ["O", 0.6651, 0.7035, 0.8153], ["N", 0.1029, 0.0417, 0.7312], ["N", 0.0192, 0.2036, 0.8321], ["Mg", 0.2363, 0.2581, 0.6642], ["O", 0.8343, 0.1881, 0.6372], ["O", 0.3311, 0.679, 0.6371], ["Si", 0.9364, 0.9866, 0.7478], ["O", 0.3157, 0.2037, 0.9072], ["Si", 0.0467, 0.8647, 0.6458], ["Si", 0.7051, 0.203, 0.9443], ["Si", 0.0439, 0.9988, 0.695], ["O", 0.0186, 0.8405, 0.9178], ["O", 0.7763, 0.7495, 0.8875], ["O", 0.9859, 0.4758, 0.6378], ["O", 0.0047, 0.5189, 0.8062]]}, "structure_after_r2scan": {"lattice_angstrom": [[9.228, 5.328, 0.0], [-9.228, 5.328, 0.0], [0.0, 0.0, 45.633]], "sites_fractional": [["Si", 0.0004, 0.5004, 0.6001], ["Si", 0.1708, 0.8346, 0.5959], ["Si", 0.006, 0.0039, 0.5973], ["Si", 0.168, 0.338, 0.6005], ["Si", 0.3359, 0.6709, 0.6015], ["Si", 0.3334, 0.1719, 0.6008], ["Si", 0.5006, 0.508, 0.6014], ["Si", 0.6708, 0.8422, 0.6023], ["Si", 0.4959, 0.0027, 0.603], ["Si", 0.67, 0.3366, 0.6009], ["Si", 0.8383, 0.6742, 0.6026], ["Si", 0.8347, 0.1699, 0.5997], ["C", 0.1674, 0.6647, 0.5863], ["C", 0.3361, 0.0061, 0.5861], ["C", 0.1696, 0.1729, 0.5859], ["C", 0.335, 0.5043, 0.5867], ["C", 0.5019, 0.8385, 0.588], ["C", 0.5037, 0.3396, 0.5885], ["C", 0.6704, 0.6729, 0.5886], ["C", 0.837, 0.0049, 0.587], ["C", 0.6656, 0.1676, 0.5875], ["C", 0.8353, 0.505, 0.5879], ["C", 0.0011, 0.834, 0.5848], ["C", 0.0001, 0.3356, 0.5863], ["Si", 0.1665, 0.665, 0.545], ["Si", 0.3347, 0.0018, 0.5451], ["Si", 0.1676, 0.1681, 0.545], ["Si", 0.3338, 0.5009, 0.5456], ["Si", 0.5002, 0.8342, 0.5462], ["Si", 0.5008, 0.3345, 0.546], ["Si", 0.6674, 0.6678, 0.5463], ["Si", 0.8335, 0.0009, 0.5453], ["Si", 0.6657, 0.1661, 0.5458], ["Si", 0.8336, 0.5013, 0.5458], ["Si", 0.9992, 0.8326, 0.5444], ["Si", 0.0, 0.3336, 0.5451], ["C", 0.1667, 0.5, 0.5317], ["C", 0.3333, 0.8333, 0.5317], ["C", 0.1667, 1.0, 0.5317], ["C", 0.3333, 0.3333, 0.5317], ["C", 0.5, 0.6667, 0.5317], ["C", 0.5, 0.1667, 0.5317], ["C", 0.6667, 0.5, 0.5317], ["C", 0.8333, 0.8333, 0.5317], ["C", 0.6667, 1.0, 0.5317], ["C", 0.8333, 0.3333, 0.5317], ["C", 0.0, 0.6667, 0.5317], ["C", 0.0, 0.1667, 0.5317], ["Si", 0.1667, 0.5, 0.4902], ["Si", 0.3333, 0.8333, 0.4902], ["Si", 0.1667, 1.0, 0.4902], ["Si", 0.3333, 0.3333, 0.4902], ["Si", 0.5, 0.6667, 0.4902], ["Si", 0.5, 0.1667, 0.4902], ["Si", 0.6667, 0.5, 0.4902], ["Si", 0.8333, 0.8333, 0.4902], ["Si", 0.6667, 1.0, 0.4902], ["Si", 0.8333, 0.3333, 0.4902], ["Si", 0.0, 0.6667, 0.4902], ["Si", 0.0, 0.1667, 0.4902], ["C", 0.1667, 0.6667, 0.4764], ["C", 0.3333, 0.0, 0.4764], ["C", 0.1667, 0.1667, 0.4764], ["C", 0.3333, 0.5, 0.4764], ["C", 0.5, 0.8333, 0.4764], ["C", 0.5, 0.3333, 0.4764], ["C", 0.6667, 0.6667, 0.4764], ["C", 0.8333, 0.0, 0.4764], ["C", 0.6667, 0.1667, 0.4764], ["C", 0.8333, 0.5, 0.4764], ["C", 0.0, 0.8333, 0.4764], ["C", 0.0, 0.3333, 0.4764], ["Si", 0.1667, 0.6667, 0.435], ["Si", 0.3333, 0.0, 0.435], ["Si", 0.1667, 0.1667, 0.435], ["Si", 0.3333, 0.5, 0.435], ["Si", 0.5, 0.8333, 0.435], ["Si", 0.5, 0.3333, 0.435], ["Si", 0.6667, 0.6667, 0.435], ["Si", 0.8333, 0.0, 0.435], ["Si", 0.6667, 0.1667, 0.435], ["Si", 0.8333, 0.5, 0.435], ["Si", 0.0, 0.8333, 0.435], ["Si", 0.0, 0.3333, 0.435], ["C", 1.0, 0.5, 0.4213], ["C", 0.1667, 0.8333, 0.4213], ["C", 0.0, 0.0, 0.4213], ["C", 0.1667, 0.3333, 0.4213], ["C", 0.3333, 0.6667, 0.4213], ["C", 0.3333, 0.1667, 0.4213], ["C", 0.5, 0.5, 0.4213], ["C", 0.6667, 0.8333, 0.4213], ["C", 0.5, 1.0, 0.4213], ["C", 0.6667, 0.3333, 0.4213], ["C", 0.8333, 0.6667, 0.4213], ["C", 0.8333, 0.1667, 0.4213], ["Si", 1.0, 0.5, 0.3798], ["Si", 0.1667, 0.8333, 0.3798], ["Si", 0.0, 0.0, 0.3798], ["Si", 0.1667, 0.3333, 0.3798], ["Si", 0.3333, 0.6667, 0.3798], ["Si", 0.3333, 0.1667, 0.3798], ["Si", 0.5, 0.5, 0.3798], ["Si", 0.6667, 0.8333, 0.3798], ["Si", 0.5, 1.0, 0.3798], ["Si", 0.6667, 0.3333, 0.3798], ["Si", 0.8333, 0.6667, 0.3798], ["Si", 0.8333, 0.1667, 0.3798], ["C", 0.1667, 0.6667, 0.366], ["C", 0.3333, 0.0, 0.366], ["C", 0.1667, 0.1667, 0.366], ["C", 0.3333, 0.5, 0.366], ["C", 0.5, 0.8333, 0.366], ["C", 0.5, 0.3333, 0.366], ["C", 0.6667, 0.6667, 0.366], ["C", 0.8333, 0.0, 0.366], ["C", 0.6667, 0.1667, 0.366], ["C", 0.8333, 0.5, 0.366], ["C", 0.0, 0.8333, 0.366], ["C", 0.0, 0.3333, 0.366], ["H", 0.1667, 0.6667, 0.3426], ["H", 0.3333, 0.0, 0.3426], ["H", 0.1667, 0.1667, 0.3426], ["H", 0.3333, 0.5, 0.3426], ["H", 0.5, 0.8333, 0.3426], ["H", 0.5, 0.3333, 0.3426], ["H", 0.6667, 0.6667, 0.3426], ["H", 0.8333, 0.0, 0.3426], ["H", 0.6667, 0.1667, 0.3426], ["H", 0.8333, 0.5, 0.3426], ["H", 0.0, 0.8333, 0.3426], ["H", 0.0, 0.3333, 0.3426], ["Si", 0.9998, 0.4982, 0.9996], ["Si", 0.1607, 0.8298, 0.002], ["Si", 0.9983, 0.996, 0.0008], ["Si", 0.1652, 0.3291, 0.9993], ["Si", 0.332, 0.6658, 0.9999], ["Si", 0.33, 0.1625, 0.9988], ["Si", 0.4965, 0.4957, 0.9989], ["Si", 0.6644, 0.8252, 0.9981], ["Si", 0.5004, 0.9932, 0.0011], ["Si", 0.6618, 0.3251, 0.0011], ["Si", 0.8265, 0.6594, 0.0001], ["Si", 0.8296, 0.1613, 0.0011], ["C", 0.1643, 0.6646, 0.0138], ["C", 0.3325, 0.996, 0.0127], ["C", 0.1647, 0.1628, 0.0136], ["C", 0.3304, 0.4974, 0.0133], ["C", 0.4998, 0.8292, 0.014], ["C", 0.4973, 0.3287, 0.0131], ["C", 0.6627, 0.6606, 0.0139], ["C", 0.8312, 0.9959, 0.0129], ["C", 0.6638, 0.1613, 0.0146], ["C", 0.8299, 0.4934, 0.0133], ["C", 0.9953, 0.829, 0.0151], ["C", 0.9976, 0.3299, 0.0131], ["Si", 0.1663, 0.6661, 0.0552], ["Si", 0.3332, 0.9994, 0.0549], ["Si", 0.1664, 0.1662, 0.0549], ["Si", 0.3331, 0.4998, 0.0547], ["Si", 0.5001, 0.8322, 0.0551], ["Si", 0.4995, 0.3329, 0.0548], ["Si", 0.6656, 0.6655, 0.0548], ["Si", 0.8328, 0.999, 0.0548], ["Si", 0.6662, 0.1657, 0.0557], ["Si", 0.8325, 0.4989, 0.055], ["Si", 0.9987, 0.8325, 0.0557], ["Si", 0.9998, 0.3329, 0.0549], ["C", 0.1667, 0.5, 0.0689], ["C", 0.3333, 0.8333, 0.0689], ["C", 0.1667, 1.0, 0.0689], ["C", 0.3333, 0.3333, 0.0689], ["C", 0.5, 0.6667, 0.0689], ["C", 0.5, 0.1667, 0.0689], ["C", 0.6667, 0.5, 0.0689], ["C", 0.8333, 0.8333, 0.0689], ["C", 0.6667, 1.0, 0.0689], ["C", 0.8333, 0.3333, 0.0689], ["C", 0.0, 0.6667, 0.0689], ["C", 0.0, 0.1667, 0.0689], ["Si", 0.1667, 0.5, 0.1104], ["Si", 0.3333, 0.8333, 0.1104], ["Si", 0.1667, 1.0, 0.1104], ["Si", 0.3333, 0.3333, 0.1104], ["Si", 0.5, 0.6667, 0.1104], ["Si", 0.5, 0.1667, 0.1104], ["Si", 0.6667, 0.5, 0.1104], ["Si", 0.8333, 0.8333, 0.1104], ["Si", 0.6667, 1.0, 0.1104], ["Si", 0.8333, 0.3333, 0.1104], ["Si", 0.0, 0.6667, 0.1104], ["Si", 0.0, 0.1667, 0.1104], ["C", 0.1667, 0.6667, 0.1242], ["C", 0.3333, 0.0, 0.1242], ["C", 0.1667, 0.1667, 0.1242], ["C", 0.3333, 0.5, 0.1242], ["C", 0.5, 0.8333, 0.1242], ["C", 0.5, 0.3333, 0.1242], ["C", 0.6667, 0.6667, 0.1242], ["C", 0.8333, 0.0, 0.1242], ["C", 0.6667, 0.1667, 0.1242], ["C", 0.8333, 0.5, 0.1242], ["C", 0.0, 0.8333, 0.1242], ["C", 0.0, 0.3333, 0.1242], ["Si", 0.1667, 0.6667, 0.1655], ["Si", 0.3333, 0.0, 0.1655], ["Si", 0.1667, 0.1667, 0.1655], ["Si", 0.3333, 0.5, 0.1655], ["Si", 0.5, 0.8333, 0.1655], ["Si", 0.5, 0.3333, 0.1655], ["Si", 0.6667, 0.6667, 0.1655], ["Si", 0.8333, 0.0, 0.1655], ["Si", 0.6667, 0.1667, 0.1655], ["Si", 0.8333, 0.5, 0.1655], ["Si", 0.0, 0.8333, 0.1655], ["Si", 0.0, 0.3333, 0.1655], ["C", 1.0, 0.5, 0.1792], ["C", 0.1667, 0.8333, 0.1792], ["C", 0.0, 0.0, 0.1792], ["C", 0.1667, 0.3333, 0.1792], ["C", 0.3333, 0.6667, 0.1792], ["C", 0.3333, 0.1667, 0.1792], ["C", 0.5, 0.5, 0.1792], ["C", 0.6667, 0.8333, 0.1792], ["C", 0.5, 1.0, 0.1792], ["C", 0.6667, 0.3333, 0.1792], ["C", 0.8333, 0.6667, 0.1792], ["C", 0.8333, 0.1667, 0.1792], ["Si", 1.0, 0.5, 0.2207], ["Si", 0.1667, 0.8333, 0.2207], ["Si", 0.0, 0.0, 0.2207], ["Si", 0.1667, 0.3333, 0.2207], ["Si", 0.3333, 0.6667, 0.2207], ["Si", 0.3333, 0.1667, 0.2207], ["Si", 0.5, 0.5, 0.2207], ["Si", 0.6667, 0.8333, 0.2207], ["Si", 0.5, 1.0, 0.2207], ["Si", 0.6667, 0.3333, 0.2207], ["Si", 0.8333, 0.6667, 0.2207], ["Si", 0.8333, 0.1667, 0.2207], ["C", 0.1667, 0.6667, 0.2345], ["C", 0.3333, 0.0, 0.2345], ["C", 0.1667, 0.1667, 0.2345], ["C", 0.3333, 0.5, 0.2345], ["C", 0.5, 0.8333, 0.2345], ["C", 0.5, 0.3333, 0.2345], ["C", 0.6667, 0.6667, 0.2345], ["C", 0.8333, 0.0, 0.2345], ["C", 0.6667, 0.1667, 0.2345], ["C", 0.8333, 0.5, 0.2345], ["C", 0.0, 0.8333, 0.2345], ["C", 0.0, 0.3333, 0.2345], ["H", 0.1667, 0.6667, 0.258], ["H", 0.3333, 0.0, 0.258], ["H", 0.1667, 0.1667, 0.258], ["H", 0.3333, 0.5, 0.258], ["H", 0.5, 0.8333, 0.258], ["H", 0.5, 0.3333, 0.258], ["H", 0.6667, 0.6667, 0.258], ["H", 0.8333, 0.0, 0.258], ["H", 0.6667, 0.1667, 0.258], ["H", 0.8333, 0.5, 0.258], ["H", 0.0, 0.8333, 0.258], ["H", 0.0, 0.3333, 0.258], ["O", 0.6433, 0.5769, 0.683], ["O", 0.083, 0.6941, 0.7414], ["O", 0.3239, 0.161, 0.9635], ["O", 0.8357, 0.3174, 0.6852], ["O", 0.2088, 0.0234, 0.865], ["O", 0.8264, 0.3179, 0.9231], ["Mg", 0.2201, 0.5975, 0.7977], ["Si", 0.4812, 0.9277, 0.931], ["O", 0.6582, 0.8127, 0.9633], ["Mg", 0.6756, 0.1023, 0.7827], ["Mg", 0.3273, 0.332, 0.9393], ["O", 0.4893, 0.6987, 0.6867], ["Mg", 0.5931, 0.1124, 0.8741], ["O", 0.9637, 0.4051, 0.7358], ["O", 0.8454, 0.8107, 0.7501], ["O", 0.8695, 0.8606, 0.6865], ["Si", 0.2039, 0.4712, 0.8954], ["O", 0.3032, 0.2996, 0.854], ["O", 0.3961, 0.1412, 0.752], ["O", 0.9976, 0.9721, 0.9643], ["Mg", 0.3484, 0.573, 0.7175], ["O", 0.6666, 0.3074, 0.9639], ["O", 0.2611, 0.415, 0.8058], ["Mg", 0.8128, 0.8158, 0.8462], ["O", 0.0422, 0.1288, 0.6805], ["O", 0.4724, 0.9309, 0.8566], ["N", 0.2272, 0.864, 0.8188], ["O", 0.7179, 0.4122, 0.7268], ["O", 0.533, 0.8249, 0.9167], ["Si", 0.6986, 0.0128, 0.7265], ["O", 0.1364, 0.8277, 0.9651], ["Si", 0.1943, 0.3465, 0.8397], ["O", 0.818, 0.1647, 0.9641], ["O", 0.329, 0.1776, 0.6362], ["O", 0.9663, 0.0661, 0.7792], ["Mg", 0.8293, 0.0167, 0.6664], ["Si", 0.9794, 0.8179, 0.9532], ["Si", 0.4932, 0.5634, 0.6712], ["O", 0.995, 0.76, 0.8608], ["O", 0.0197, 0.9906, 0.6328], ["O", 0.681, 0.8679, 0.6375], ["Si", 0.8417, 0.1142, 0.8435], ["O", 0.746, 0.0248, 0.8146], ["Mg", 0.3614, 0.0681, 0.6653], ["Mg", 0.5146, 0.8525, 0.6601], ["O", 0.321, 0.8882, 0.9236], ["O", 0.2087, 0.4811, 0.8583], ["O", 0.4929, 0.2158, 0.8623], ["Mg", 0.1908, 0.5096, 0.6604], ["O", 0.175, 0.5919, 0.7002], ["Si", 0.8054, 0.3321, 0.7201], ["N", 0.137, 0.9218, 0.6782], ["Mg", 0.1101, 0.7445, 0.6994], ["O", 0.2427, 0.5683, 0.7538], ["Mg", 0.5774, 0.2659, 0.8234], ["Mg", 0.6036, 0.3361, 0.7614], ["O", 0.6167, 0.9225, 0.756], ["Mg", 0.9272, 0.4058, 0.8862], ["Si", 0.8503, 0.4699, 0.8016], ["Si", 0.9105, 0.7155, 0.8923], ["O", 0.0104, 0.9338, 0.8236], ["O", 0.7109, 0.171, 0.7354], ["Mg", 0.867, 0.644, 0.741], ["O", 0.3467, 0.4985, 0.9127], ["Mg", 0.8289, 0.4919, 0.9417], ["N", 0.8746, 0.7068, 0.6406], ["Si", 0.8347, 0.3301, 0.6506], ["O", 0.1659, 0.8307, 0.6313], ["Mg", 0.2537, 0.0243, 0.9308], ["Si", 0.1105, 0.5615, 0.7352], ["Si", 0.3357, 0.3341, 0.7868], ["Si", 0.3363, 0.1889, 0.8727], ["Mg", 0.4819, 0.6508, 0.9423], ["O", 0.4852, 0.4892, 0.9635], ["N", 0.5082, 0.3945, 0.7959], ["O", 0.4142, 0.7709, 0.807], ["N", 0.8394, 0.6633, 0.9628], ["Si", 0.6732, 0.5485, 0.8051], ["O", 0.4953, 0.523, 0.637], ["O", 0.5997, 0.0921, 0.9173], ["O", 0.7328, 0.2983, 0.7924], ["O", 0.4794, 0.0006, 0.6391], ["Si", 0.0542, 0.0903, 0.8086], ["O", 0.49, 0.0558, 0.8045], ["Mg", 0.3047, 0.0146, 0.7853], ["O", 0.904, 0.641, 0.6967], ["O", 0.1662, 0.3449, 0.6357], ["Si", 0.8119, 0.6862, 0.6764], ["O", 0.0634, 0.3112, 0.901], ["O", 0.8102, 0.9846, 0.8665], ["O", 0.7974, 0.2273, 0.8581], ["O", 0.1599, 0.3213, 0.9638], ["O", 0.6528, 0.9844, 0.6925], ["O", 0.3338, 0.6812, 0.9642], ["O", 0.3351, 0.4413, 0.6844], ["O", 0.8657, 0.049, 0.7278], ["Si", 0.2892, 0.1734, 0.7317], ["Si", 0.4023, 0.8996, 0.8249], ["Mg", 0.7198, 0.8763, 0.9017], ["O", 0.8712, 0.5563, 0.9009], ["Si", 0.1252, 0.8918, 0.8419], ["N", 0.7943, 0.5617, 0.7799], ["O", 0.008, 0.5039, 0.9634], ["O", 0.7434, 0.479, 0.8304], ["O", 0.3394, 0.1931, 0.6978], ["O", 0.2282, 0.1596, 0.7987], ["Mg", 0.6136, 0.8238, 0.795], ["Mg", 0.183, 0.6854, 0.9399], ["Mg", 0.0084, 0.3286, 0.9416], ["O", 0.6971, 0.337, 0.6372], ["O", 0.5299, 0.0075, 0.9645], ["O", 0.1363, 0.572, 0.9047], ["O", 0.3058, 0.3214, 0.7507], ["O", 0.6718, 0.6938, 0.8157], ["N", 0.1064, 0.0346, 0.7316], ["N", 0.0273, 0.1983, 0.8324], ["Mg", 0.2367, 0.2523, 0.6643], ["O", 0.8354, 0.185, 0.637], ["O", 0.3326, 0.6757, 0.6371], ["Si", 0.9411, 0.9797, 0.7486], ["O", 0.323, 0.2003, 0.9074], ["Si", 0.0457, 0.8612, 0.646], ["Si", 0.7047, 0.1974, 0.9445], ["Si", 0.0453, 0.9942, 0.6956], ["O", 0.0185, 0.8371, 0.9178], ["O", 0.7737, 0.7391, 0.8878], ["O", 0.9865, 0.4729, 0.6378], ["O", 0.0124, 0.5085, 0.8064]]}, "definitions": "The barrier for holes is the channel's valence edge less the insulator's, and that for electrons is the insulator's conduction edge less the channel's. By our own rule, the glass's valence edge passes over one filled level for every 20 anions, which in oxides usually puts it 0.2 to 0.7 eV under the highest, and with nitrogen can put it further. Its conduction edge passes over up to as many empty levels that are spread over fewer than ten atoms.", "run_times": ["r²SCAN and HSE06 on the channel's crystal (8 atoms): 8 s on 16 vCPUs (Intel Xeon).", "melt, quench and vibrations of the glass with PET-MAD, 6 runs (126 atoms): 2,773 to 2,915 s each on 4 vCPUs (AMD EPYC).", "r²SCAN relaxation of the glass in the DFT code, 6 runs (126 atoms): 111 to 414 s each on 16 vCPUs (AMD EPYC).", "levels of the glass in the DFT code, once with HSE06 and twice with dielectric-dependent PBE0, 6 runs (126 atoms): 285 to 457 s each on 16 vCPUs (AMD EPYC).", "melt and quench of the insulator on the channel with PET-MAD, 10 runs (296 atoms): 785 to 2,644 s each on 16 vCPUs (AMD EPYC, Intel Xeon).", "r²SCAN relaxation of the stack in the DFT code, 10 runs (392 atoms): 193 to 670 s each on 16 vCPUs (AMD EPYC, Intel Xeon)."]}